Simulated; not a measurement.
{"formula": "CdPu4O12", "space_group": "C2/m", "property": "orbital make-up of the electronic states", "method": {"name": "r²SCAN+U (U = 1 eV on Pu), with Löwdin's projections of the states", "program": "dft", "known_error": "We haven't tested it with a U on an f shell, and without a U another choice of orbitals often changes a share by 10 to 60% of itself, and typically moves a centre by 0.1 eV, or by 0.3 for an early metal's d and 0.7 for a metal's p."}, "notes": ["The DFT code projects the states on free atoms' orbitals, made orthogonal by Löwdin's method, and our own script averages over energy, so counts and shares are approximate.", "A shell's centre is the mean energy of the middle 80% of its filled states, over all its element's atoms, and its marks are the means around their 10% and 90% points. Its count includes its share of the bonds, so a formally empty shell has one too.", "What a shell has below the lowest energy that is counted, as in the 2s bands of N, O and F, is left out, so its count can be short.", "In our tests against measurement (in arXiv:1505.05245 and arXiv:2007.11150), r²SCAN put the d states of Zn and Cd 1.6 to 3.2 eV too high.", "Energies are from the valence-band top, and states are counted down to −12 eV, or −17 for Cd 4d. A shell may have gaps between its marks, so its centre is a mean and needn't be a level. Weight in a distant band can pull a mark far out, and the centre too.", "The U lowers the filled states of the shell that it acts on and raises the empty ones, so these figures depend on its size.", "In reality the 5f states of Pu are much changed by spin–orbit coupling and by correlation, which are left out, so their figures are only a rough guide.", "The shares of the highest filled and the lowest empty state are means over any states that are degenerate with them. Those within 0.3 eV can differ, since a flatter band nearby can outweigh that state.", "The rest of the states lies in shells that aren't named, such as most elements' outer s, or in no orbital, as between the atoms. Most metals' empty p shells aren't projected on, so their neighbours' counts and shares take in part of that weight.", "The d shell of Pu is wide enough to take in part of the neighbours' states, so its weight in the filled states can be too high.", "The remaining notes are on the crystal's structure and ground state.", "r²SCAN+U can choose the wrong magnetic order, or give one to a crystal that really has none.", "With a U, an order of the f orbitals can distort a crystal far more than it really does."], "caution": "The crystal's structure or ground state is in some doubt; see the notes after the results.", "structure": {"cell": {"a": 11.417, "b": 8.254, "c": 8.174, "beta": 133.85}, "sites": [["Cd", "2a", 0, 0, 0], ["Pu", "4e", 0.25, 0.25, 0], ["Pu", "4f", 0.25, 0.25, 0.5], ["O", "4i", 0.1795, 0, 0.9818], ["O", "4i", 0.1927, 0, 0.3927], ["O", "8j", 0.0368, 0.2925, 0.3322], ["O", "8j", 0.2062, 0.292, 0.183]], "relaxed_in": "r²SCAN+U (U = 1 eV on Pu)", "starting_structure": "a calculated one from the Alexandria database"}, "values": {"filled_shells": {"Cd 4d": {"electrons_per_atom": 9.9, "centre_eV": -7.4, "lower_mark_eV": -7.5, "upper_mark_eV": -6.3}, "Pu 6d": {"electrons_per_atom": 1.5, "centre_eV": -4.13, "lower_mark_eV": -5.3, "upper_mark_eV": -2.3}, "Pu 5f": {"electrons_per_atom": 4.8, "centre_eV": -2.25, "lower_mark_eV": -4.1, "upper_mark_eV": -0.7}, "O 2p": {"electrons_per_atom": 4.5, "centre_eV": -3.26, "lower_mark_eV": -5.0, "upper_mark_eV": -1.4}}, "shares_within_0.3_eV_of_the_valence_band_top_percent": {"Pu 5f": 57, "O 2p": 36, "Pu 6d": 1, "Cd 4d": 1, "the rest": 4}, "shares_within_0.3_eV_of_the_conduction_band_bottom_percent": {"Pu 5f": 84, "O 2p": 12, "Pu 6d": 1, "the rest": 2}, "shares_of_the_highest_filled_state_percent": {"Pu 5f": 52, "O 2p": 41, "Cd 4d": 2, "Pu 6d": 1, "the rest": 5}, "shares_of_the_lowest_empty_state_percent": {"Pu 5f": 95, "O 2p": 3, "the rest": 2}, "other_spins_edge_below_the_valence_band_top_eV": 0.79, "other_spins_edge_above_the_conduction_band_bottom_eV": 0.62, "top_and_bottom_have_opposite_spins": false}, "ground_state": {"method": "r²SCAN+U", "program": "dft", "energy_above_hull_meV_per_atom": 167, "magnetic_order": "ferromagnetic"}, "notes_on_the_results": {"notes": ["The remaining notes are on the crystal's structure and ground state.", "The crystal's relaxation began in space group Immm with 17 atoms in the primitive cell, and didn't keep that symmetry.", "The ground state's moments on plutonium are the spins alone, without the orbital moments that spin–orbit coupling brings. The real moments on plutonium, and their order, may be quite different, or they may vanish.", "The electrons with a U may settle in several states, and this is the lowest that a search found in this cell."]}, "run_times": {"this_property": ["r²SCAN+U single point with density of states (17 atoms, 5×5×5 k-mesh, 10×10×10 k-mesh for the density of states, spin-polarised): 3.3 min on 16 vCPUs (Intel Xeon)."]}}